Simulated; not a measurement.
{"formula": "SrYb(OH)2Br2", "space_group": "P3m1", "property": "effective masses", "method": {"name": "r²SCAN without spin–orbit coupling or phonons, as the bare bands' conductivity masses, averaged over each edge's carriers at 300 K", "program": "The DFT code and BoltzTraP2 26.3.1"}, "notes": ["A carrier's mass is the harmonic mean over directions.", "The distance to the next band is the least at one k-point, among the states within 0.1 eV of the edge.", "Spin–orbit coupling on its heavy atoms can change the masses markedly.", "Values are capped at 50 mₑ. A heavier mass is only rough, and the interpolation's noise can make it far too light.", "r²SCAN puts ytterbium's filled 4f states too high, so the holes here may be theirs where a real crystal's aren't.", "The remaining notes are on the crystal's structure and ground state.", "r²SCAN binds trivalent Yb too weakly, by about 0.6 eV for each Yb atom beyond its usual error, and divalent YbCl₂ by 0.4, in our tests against measurement.", "r²SCAN puts ytterbium's filled 4f states too high, so the real gap may be much wider than r²SCAN's.", "With spin–orbit coupling a gap in r²SCAN is usually too narrow, so it needn't be nearer the real one than the gap without."], "caution": "Some of these results are doubtful; see the notes after them.", "values": {"electron_mass_mₑ": 0.4, "electron_density_of_states_mass_mₑ": 0.4, "effective_density_of_conduction_states_at_300_K_per_cm3": 6.4e+18, "conduction_bottom_at": "Γ", "distance_to_the_next_conduction_band_eV": 1.07, "hole_mass_mₑ": "over 50", "hole_masses_by_direction_mₑ": {"in the ab plane": "over 50", "along c": "over 50"}, "hole_density_of_states_mass_mₑ": "over 50", "valence_top_at": "K", "distance_to_the_next_valence_band_eV": 0.0}, "structure": {"cell": {"a": 4.064, "c": 10.445}, "sites": [["Sr", "1a", 0, 0, 0], ["Yb", "1b", "1/3", "2/3", 0.4989], ["O", "1c", "2/3", "1/3", 0.4445], ["O", "1c", "2/3", "1/3", 0.9341], ["H", "1c", "2/3", "1/3", 0.3519], ["H", "1c", "2/3", "1/3", 0.8415], ["Br", "1a", 0, 0, 0.6848], ["Br", "1b", "1/3", "2/3", 0.2018]], "relaxed_in": "r²SCAN", "starting_structure": "a calculated one from the Open Quantum Materials Database"}, "ground_state": {"method": "r²SCAN", "program": "dft", "energy_above_hull_meV_per_atom": 69, "magnetic_order": "none"}, "notes_on_the_results": {"notes": ["Holes, whose edge lies at K: 99 mₑ in the ab plane and 5300 along c, with a harmonic mean of 150. Their density-of-states mass, with all bands and valleys, is 54 mₑ. At the edge's own wavevector, the next band lies 0.05 eV lower. Among the states within 0.1 eV of the edge, that vertical distance falls to zero.", "HSE06 puts the valence top at H, so the holes' masses may differ from these.", "The gap of these bands, 0.31 eV, is well under HSE06's, 2.24, so their edges may be other states than the real ones, or have other shapes.", "The remaining notes are on the crystal's structure and ground state.", "Spin–orbit coupling takes the ground state's density of states at the Fermi level from 0.00 to 0.91 per eV per atom."], "on_the_method": {"known_error": "We have no test on bands as narrow as its holes', whose masses depend strongly on the functional, and whose real carriers often hop as small polarons."}}, "run_times": {"this_property": ["r²SCAN single point with band energies, 3 runs (8 atoms, 144 k-points): from 19 s (bands at 43 k-points) to 28 s (bands at 72 k-points) on 4 vCPUs (Intel Xeon), summing to 68 s.", "r²SCAN single point with band energies, 2 runs (8 atoms, 144 k-points, bands at 320 k-points): 9 to 33 s each on 16 vCPUs (Intel Xeon).", "BoltzTraP2, band interpolation and Boltzmann transport (8 atoms, 8 bands, 125 irreducible k-points): 7 s on 4 vCPUs (AMD EPYC).", "Together these used 16 vCPU-minutes."]}}